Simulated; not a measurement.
{"formula": "W2OF8", "space_group": "P1", "property": "lattice thermal conductivity", "of": {"temperature_K": 300}, "method": {"name": "the phonons' Boltzmann equation with three-phonon, four-phonon and isotope scattering but none by spins, and wave-like tunnelling between branches, on forces from r²SCAN+U+rVV10", "program": "The DFT code, phono3py 4.13 and FourPhonon 1.3, with our own scripts for the force constants", "known_error": "In our tests near 300 K, some in PBEsol, crystals that were too anharmonic for this method or had imaginary modes came out at 0.3 to 4 times the measured value."}, "notes": ["The crystal is taken as perfectly ordered, and any mixing of its elements on one kind of site, as in a solid solution, would usually lower the conductivity, and greatly if their masses differ widely.", "The forces are those of the antiferromagnetic state that was calculated, at 0 K. Heat that the spins carry is left out, and so is their scattering of phonons. That scattering would lower the lattice's part, above all where the spins are disordered. In our test at 300 K, MnF₂, MnO and MnTe, and NiO and Fe₂O₃ with a U, came out at 0.7 to 1.4 times their measured conductivities, but Cr₂O₃ at 3.4 times.", "An element's sites are numbered in the order in which the structure lists them.", "Wavevectors q are in the reciprocal axes of the conventional cell.", "The values leave out spin–orbit coupling.", "The remaining notes are on the crystal's structure and ground state.", "The magnetic orders were compared without spin–orbit coupling, which is strong on W, and can change which is lowest.", "r²SCAN+U+rVV10 can choose the wrong magnetic order, or give one to a crystal that really has none.", "A U can give moments to a compound with one d electron that really has none, as it does the metal SrVO₃, and VO₂, whose ions really pair.", "With a U, an order of the d orbitals can distort a crystal far more than it really does."], "caution": "Some of these results are doubtful; see the notes after them.", "structure": {"cell": {"a": 4.843, "b": 4.854, "c": 6.525, "alpha": 85.09, "beta": 75.59, "gamma": 78.18}, "sites": [["W", "1a", 0, 0, 0], ["W", "1a", 0.113, 0.2393, 0.4952], ["O", "1a", 0.0647, 0.1158, 0.246], ["F", "1a", 0.1458, 0.3239, 0.7977], ["F", "1a", 0.2619, 0.5498, 0.3574], ["F", "1a", 0.3735, 0.8125, 0.9046], ["F", "1a", 0.4723, 0.0183, 0.4853], ["F", "1a", 0.6403, 0.2225, 0.0102], ["F", "1a", 0.7435, 0.4374, 0.5867], ["F", "1a", 0.8294, 0.7021, 0.1372], ["F", "1a", 0.9657, 0.9174, 0.6973]], "relaxed_in": "r²SCAN+U+rVV10 (U = 3 eV on W)", "starting_structure": "a calculated one from the Alexandria database"}, "values": {"conductivity_W_per_m_K": null}, "ground_state": {"method": "r²SCAN+U+rVV10", "program": "dft", "energy_above_hull_meV_per_atom": 36, "magnetic_order": "antiferromagnetic"}, "notes_on_the_results": {"notes": ["The conductivity isn't settled, since the calculation gives its phonons a mean width of 8.3% of their frequencies, which is too wide for the method, whose limit is 8%. That width may be the method's error, since the crystal has stiff bonds, with phonons up to 924 cm⁻¹, and where such bonds swing, as in a molecular ion, this method can overstate four-phonon scattering. Without four-phonon scattering, whose calculated rates are unsure once they are so high, the mean width would be 5.0%. The fitted force constants give no imaginary phonon.", "Much of the heat would pass by tunnelling between modes, which this method overestimates in a crystal of weakly bound layers, chains or molecules. The solution itself came to 1.04 W/(m K), as a mean over directions. That and the figures below may be far off, and count as no values. In our tests, crystals that were too anharmonic mostly came out at 0.4 to 0.9 times their measured conductivities, but CuI at 4 times. The force constants were fitted to the forces in 140 randomly displaced supercells, with Born charges found by perturbation theory with PBEsol+U, on the crystal as relaxed in that, with a U of 6.2 eV on W.", "By direction, the solution came to 0.77 W/(m K) along a, 0.74 along b and 1.69 along c, and its principal values are 0.70, 0.74 and 1.69. The lowest lies 24° from the normal to b and c. The lowest isn't settled, since much of it is tunnelling between modes, which this method overestimates across weakly bound layers or chains. The middle principal value, 0.74, may be too high, since 30% of it is tunnelling between modes, which this method overestimates across weakly bound chains or molecules.", "The heat capacity is 2.51 MJ/(m³ K). In displacements as large as classical thermal motion's, the cubic forces are 18% of the harmonic ones. The strongest bonds set that figure, which says little of a loosely held atom. Over all the modes, most of which carry little heat, the phonons' widths are on average 8.3% of their frequencies, and would be 5.0% without four-phonon scattering. Four-phonon collisions make 26% of the scattering of those that carry the heat.", "Half of the heat is carried by phonons below 38 cm⁻¹, and nine tenths below 436, in a spectrum that reaches 924 and whose widest gap runs from 486 to 627. Half is carried by free paths of over 5.0 nm, in modes that hold 1.6% of the heat capacity. Half is carried by phonons that are faster than 1.7 km/s, and half by those that live longer than 3.0 ps. These medians follow whichever modes still carry the heat, so more scattering can raise them.", "By frequency, in steps of 100 cm⁻¹ from zero, the shares of the heat are 74, 7, 3, 2, 6, 0, 2 and 2%, with 3% above 800. By branch, counted from the lowest at each wavevector, the first 6 carry 17, 24, 29, 3, 1 and 1%, and the other 27 together 25%.", "These are the 8 modes with the largest shares of the heat on this mesh of 847 wavevectors, each with its number of equivalent wavevectors, its frequency, speed and lifetime, and their joint share: branch 3 at q = (0, 0, 1/7), ×2, 32 cm⁻¹, 3.8 km/s, 12 ps, 3.4%; branch 3 at q = (1/11, 0, 1/7), ×2, 33 cm⁻¹, 3.7 km/s, 8.7 ps, 2.1%; branch 3 at q = (0, 1/11, −1/7), ×2, 34 cm⁻¹, 3.4 km/s, 8.6 ps, 1.4%; branch 3 at q = (1/11, 1/11, 1/7), ×2, 35 cm⁻¹, 3.8 km/s, 6.4 ps, 1.4%; branch 3 at q = (0, 1/11, 1/7), ×2, 35 cm⁻¹, 3.7 km/s, 6.9 ps, 1.4%; branch 3 at q = (0, 1/11, 0), ×2, 16 cm⁻¹, 2.5 km/s, 14 ps, 1.4%; branch 2 at q = (0, 0, 1/7), ×2, 13 cm⁻¹, 1.9 km/s, 17 ps, 1.2%; branch 3 at q = (1/11, 0, −1/7), ×2, 36 cm⁻¹, 3.5 km/s, 6.5 ps, 1.1%. The modes nearest Γ also stand for the longer waves that the mesh misses, so their shares, and those of the lowest frequencies, depend on the mesh. The four-phonon rates are sampled at random, so the lifetime and share of a mode that is scattered mostly that way can be far off.", "It would be 38% higher without four-phonon scattering, the same with one isotope of each element, and the same by relaxation times, which treat every collision as resisting the flow. Tunnelling between modes gives 29% of it, or 0.31 W/(m K), which is left out of the shares of the heat above. Our own correction for the longest sound waves, which phono3py's mesh samples poorly, gives 8% of the conductivity. In grains of 100 nm, whose walls scatter every phonon, it is 0.97 W/(m K), or 93% as much. That includes 0.31 W/(m K) of tunnelling, which was calculated again with the walls' scattering added to the modes' widths. Of the heat in those grains, tunnelling aside, half is carried below 41 cm⁻¹ and nine tenths below 448, and the lowest three branches carry 67%. Tunnelling isn't calculated again for the mean values without four-phonon scattering and with one isotope of each element, but is held at 0.31 W/(m K).", "By the fitted force constants, the lowest optical mode at Γ is 77 cm⁻¹, with 67% of its kinetic energy on W (34% on W2 and 33% on W1) and 33% on F; and the lowest mode of the waves that double the cell, at q = (0, 1/2, 0), is 24 cm⁻¹, moving the atoms mostly along a, with 70% of its kinetic energy on W (37% on W2 and 33% on W1) and 24% on F. Under 40 cm⁻¹ the fit can be off by tens of cm⁻¹, and can hide a weak instability. A mode can be low because its atoms are heavy, so these shares needn't show which atom is held most loosely.", "At 300 K its phonons are strongly damped. Heat then also shifts their frequencies, which is left out, and can change the value by a third or more. The widths and the four-phonon share may be too high, and the conductivity too low, since the crystal has stiff bonds, with phonons up to 924 cm⁻¹, and where such bonds swing, as in a molecular ion, this method can overstate four-phonon scattering.", "A separate calculation of its harmonic spectrum, by frozen waves, found no imaginary mode at its own wavevectors.", "The remaining notes are on the crystal's structure and ground state.", "The crystal's relaxation began in space group Cm with 11 atoms in the primitive cell, and didn't keep that symmetry.", "A U works against bonds between atoms of Mo or W, and favours moments in their place. In this crystal, atoms of Mo or W have moments, and their polyhedra share edges or faces. Not all such neighbours really bond. But if these do, their moments, their couplings and the gap may be false, and a form with shorter bonds may be more stable. An oxide may also seem much more stable than it is: of 36 with such moments, the U lowered the energy above the hull in 28, and by over 100 meV per atom in 11.", "The gap in r²SCAN+U+rVV10 may be too narrow, but a U on Mo or W can also open a gap in a crystal that is really a metal."]}, "run_times": {"this_property": ["Drawing of randomly displaced supercells: 5 s on 4 vCPUs (AMD EPYC).", "r²SCAN+U+rVV10 single point, 146 runs (spin-polarised): from 26 s (66 atoms, 6 k-points) to 6.1 min (110 atoms, 6 k-points) on 16 vCPUs, summing to 3.7 h.", "PBEsol+U single point, 4 runs (22 atoms, spin-polarised): from 13 s (18 k-points, light settings) to 39 s (36 k-points) on 4 vCPUs (AMD EPYC), summing to 1.7 min.", "PBEsol+U search for the lowest filling of the orbitals, 2 runs (22 atoms, spin-polarised, light settings): 22 s (8 k-points) and 99 s (12 k-points) on 4 vCPUs (AMD EPYC).", "PBEsol+U relaxation, 3 runs (22 atoms, spin-polarised): from 16 s (36 k-points, 2 steps) to 59 s (36 k-points, 18 steps) on 16 vCPUs (AMD EPYC), summing to 1.9 min.", "PBEsol+U single point with band energies, 2 runs (22 atoms, 112 k-points, spin-polarised): 47 s (bands at 111 k-points) and 58 s (bands at 84 k-points) on 16 vCPUs (AMD EPYC).", "PBEsol+U DFPT permittivity and Born charges with their ground state (22 atoms, 45 k-points, further k-points of its own for the field's response, spin-polarised): 2.3 min on 16 vCPUs (AMD EPYC).", "phono3py and FourPhonon, phonon Boltzmann transport with three-phonon scattering and randomly sampled four-phonon processes, after a fit of force constants to given forces (11 atoms, 847 three-phonon q-points): 18 min on 16 vCPUs (AMD EPYC).", "Together these used 66 vCPU-hours."]}}